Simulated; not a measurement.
{"formula": "Sc2PdPt3Si4", "space_group": "P-4m2", "property": "optical response and colour of a metal", "method": {"name": "r²SCAN", "program": "dft", "known_error": "In our tests on 21 metals, its reflectance near 633 nm missed the measured one by 4 percentage points in the median, but by 19 to 28 in copper, TiN and AuAl₂, and in an earlier test by 38 in VN."}, "notes": ["The spectrum is that of independent particles, without local fields or spin–orbit coupling. The free electrons' damping isn't calculated, but taken as 0.1 eV. The transitions between bands are smeared by 0.1 eV, and their lifetimes, which would smooth peaks and dips, are left out.", "A reflectance is a flat surface's at normal incidence, and the colour is that of its mirror reflection in daylight. They and ε are means over polarisations. The film is free-standing and has that mean ε, and the sunlight is AM1.5G. The sphere is far smaller than the wavelength, and a value for a range is a mean over photon energy. The dip is the lowest clear local minimum from 390 to 750 nm, and its place is only rough.", "The lowest plasmon is taken as the first energy at which ε₁ rises through zero with an ε₂ under 2, or under 5 if that zero is sharp. The strongest peak of energy loss can lie far higher. Over 8 eV ε₁ often grazes zero, so the plasmon can be many eV wide, and another zero could have counted. Its energy hasn't been tested against measurement."], "values": {"unscreened_plasma_energy_of_free_electrons_eV": 4.62, "least_unscreened_plasma_energy_over_polarisations_eV": 4.34, "polarisation_of_plasmon_and_onset": "none, as they are those of the mean ε", "lowest_plasmon_eV": 19.06, "interband_onset_eV": null, "reflectance_percent": {"450 nm": 45, "550 nm": 44, "633 nm": 45, "650 nm": 44}, "permittivity_at_633_nm": {"ε1": 1.8, "ε2": 13}, "dip_in_reflectance": {"wavelength_nm": 480, "reflectance_percent": 42}, "interband_ε2": {"0.5 eV": 52, "0.75 eV": 21, "1 eV": 17, "1.25 eV": 19, "1.5 eV": 18, "2 eV": 13, "3 eV": 14, "5 eV": 6.7}, "colour_CIELAB": {"L*": 73, "a*": 1, "b*": 0, "C*": 1}, "sunlight_absorbed_by_an_opaque_piece_percent": 45, "daylight_through_a_10_nm_film_percent": 33, "width_of_hyperbolic_range_eV": 0.0, "absorption_of_a_small_sphere_in_water_um2_per_um3": {"400 to 700 nm": 16, "700 to 1350 nm": 8.3}, "mean_interband_ε2_from_800_to_2500_nm": 22}, "structure": {"cell": {"a": 4.004, "c": 10.132}, "sites": [["Sc", "2g", 0, 0.5, 0.2441], ["Pd", "1a", 0, 0, 0], ["Pt", "1b", 0.5, 0.5, 0], ["Pt", "2g", 0, 0.5, 0.6319], ["Si", "1c", 0.5, 0.5, 0.5], ["Si", "1d", 0, 0, 0.5], ["Si", "2g", 0, 0.5, 0.8623]], "relaxed_in": "r²SCAN", "starting_structure": "a calculated one from the Alexandria database"}, "ground_state": {"method": "r²SCAN", "program": "dft", "energy_above_hull_meV_per_atom": 23, "magnetic_order": "none"}, "notes_on_the_results": {"notes": ["The free electrons' plasma energy is 4.62 eV (4.8 across c and 4.3 along c). The mean ε₁ first rises through zero at 1.81 eV, but with an ε₂ of 13 that is too damped to count as a plasmon. The lowest zero that is sharp, or has little loss, is the plasmon at 19.06 eV.", "The mean ε₂ of the transitions between bands is already over 1 at 0.3 eV, the lowest energy that is looked at, so no onset is given. A clear window, in which it stays under 1 just above the plasmon, is looked for only where the plasmon lies under 5 eV.", "At 633 nm, by axis, ε is 4.6 + 11i across c and −3.9 + 18i along c. Depending on the polarisation, it reflects 39% across c and 56% along c, a contrast of 17 points.", "The absorption of a small sphere of it in water has no strong, clear peak between 0.5 and 5 eV, but rises to 62 μm² per μm³ by 5 eV. The sphere's plasmon needs ε₁ near −3.5 and a small ε₂.", "From 4.31 eV to 5.47 eV, ε₁ is negative for one polarisation and positive for another, and that is the widest of several such stretches. But to count as hyperbolic it has to be larger in size than ε₂ in both, and no such range is 0.05 eV wide. Within that stretch it comes nearest at 5.28 eV, where ε is 1.2 + 6.7i across c and −0.95 + 5.3i along c."]}, "run_times": {"this_property": ["r²SCAN single point with independent-particle optics (10 atoms, 384 k-points, 192-point k-mesh for the optics, 136 bands, k·p interpolation between the k-points): 1.7 min on 4 vCPUs (AMD EPYC)."]}}